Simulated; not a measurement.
{"formula": "K3Li2CuF8", "space_group": "P-3m1", "property": "refractive index and optical absorption", "method": {"name": "r²SCAN by independent particles, moved to HSE06's gap, without excitons, local fields, phonons or spin–orbit coupling", "program": "dft", "known_error": "We have no test on magnets, and in our tests on 54 other crystals with direct gaps over 1.2 eV, it missed the refractive index measured below the gap by 3% on average."}, "notes": ["The onsets share the error of HSE06's gap. In our tests on 44 magnetic insulators of 3d metals, HSE06 missed the measured gap, mostly an edge of absorption, by 0.7 eV on average, and was usually too wide.", "The remaining notes are on the crystal's structure and ground state.", "r²SCAN can choose the wrong magnetic order, or give one to a crystal that really has none."], "caution": "Some of these results are doubtful; see the notes after them.", "structure": {"cell": {"a": 5.556, "c": 7.335}, "sites": [["K", "1a", 0, 0, 0], ["K", "2d", "1/3", "2/3", 0.3373], ["Li", "2d", "1/3", "2/3", 0.7745], ["Cu", "1b", 0, 0, 0.5], ["F", "2d", "1/3", "2/3", 0.007], ["F", "6i", 0.1592, 0.8408, 0.6512]], "relaxed_in": "r²SCAN", "starting_structure": "a calculated one from the Alexandria database"}, "values": {"refractive_index_at_long_wavelengths": 1.52, "electronic_permittivity": 2.32, "refractive_index_at_589_nm": 1.72, "refractive_index_at_589_nm_by_polarisation": {"across c": 1.69, "along c": 1.8}, "birefringence_at_long_wavelengths": 0.042, "birefringence_at_589_nm": 0.125, "abbe_number": null, "onset_of_direct_absorption_at_1_per_μm_eV": 2.19, "onset_above_band_gap_eV": 0.01, "onset_of_direct_absorption_at_10_per_μm_eV": 2.28, "direct_absorption_at_589_nm_per_μm": 0, "efficiency_of_an_ideal_solar_cell_0.5_μm_thick_by_direct_absorption_percent": 16.0}, "ground_state": {"method": "r²SCAN", "program": "dft", "energy_above_hull_meV_per_atom": 74, "magnetic_order": "antiferromagnetic"}, "notes_on_the_results": {"notes": ["Every transition is moved up by 1.48 eV, which makes the least direct gap 2.19 eV, as in HSE06. That is also its band gap, to within 0.02 eV.", "The transition across r²SCAN's least direct gap is forbidden or nearly so: its Kane energy 2|p|²/m is under 0.01 eV. No transition at that point up to 3.0 eV higher has a mean Kane energy of 1 eV. But absorption is strong just above that gap, so the transition across the least direct gap doesn't describe the edge.", "The polarisations' onsets lie close together: their spread, from where one reaches 1 per μm to where all do, is 0.04 eV.", "Up to 9 eV, the mean ε₂, smoothed by 0.1 eV, has 5 peaks, of which the lowest in energy and the most prominent are 1.1 at 2.3 eV, 0.79 at 2.9 eV, 1.3 at 4.6 eV and 4.4 at 6.3 eV.", "The mean index doesn't rise from 656 nm to 486, where it is 1.62 and 1.33, so it has no Abbe number.", "Sunlight (AM1.5G) offers 11.1 mA/cm² above the band gap of 2.18 eV, of which a film 500 nm thick on a mirror, with no reflection at its front, absorbs 9.3. With only the radiative loss of a perfect absorber with that gap, a film's efficiency would be 16.0%. That is as uncertain as the absorption near the edge.", "The shift exceeds the gap that it corrects, so the strength of the absorption near the edge is uncertain. Where that absorption is strong, the index is uncertain too, even at long wavelengths. In a magnet one shift for all transitions is crude, and those within an ion's own shell, which colour many such crystals, are missing.", "The order of its spins splits polarisations that the given structure makes alike, so the spread of the onsets is unsure, and the birefringence may owe something to that order.", "The remaining notes are on the crystal's structure and ground state.", "Without a U, the gap in r²SCAN of a compound with moments on an open d shell can be several times too narrow."]}, "run_times": {"this_property": ["HSE06 single point with band energies (28 atoms, 30 k-points, bands at 9 k-points, spin-polarised): 2.3 min on 16 vCPUs (Intel Xeon).", "r²SCAN single point with independent-particle optics (28 atoms, 144 k-points, 192 bands, k·p interpolation between the k-points, spin-polarised): 2.5 min on 16 vCPUs (Intel Xeon).", "r²SCAN single point with independent-particle optics (28 atoms, 144 k-points, 1 k-point for the optics, 36 empty bands, spin-polarised): 57 s on 16 vCPUs (Intel Xeon).", "Together these used 91 vCPU-minutes."]}}